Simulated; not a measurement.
{"series": "HCN* → CH* + N* on TaSi₂(10-12)", "what_changes": "the layer that covers the face", "about": "These values are gathered from the members' own records, and the series may have further members that aren't given here. A pair of members is compared in the methods that have both. The methods disagree on it if two put it in opposite orders, each by more than any stated margin, and it's otherwise too close to tell if one is within that margin. Signs are counted likewise. A percentage is null where the mean size is within the margin. Agreement between methods doesn't show that they're right.", "quantities": [{"quantity": "the top above the free molecule, in eV", "methods_and_checks": ["Plane-wave PAW DFT. rev-vdW-DF2 made the structures and vibrations, from starts that learned potentials proposed, and r²SCAN+rVV10, optB88-vdW and RPBE are single points on those structures. optB88-vdW is close kin to rev-vdW-DF2, so their agreement shows little. RPBE has no dispersion, so it binds large fragments too weakly, to the slab and to each other. A star marks what is adsorbed. Energies are electronic, with no zero-point energy unless they say so. PET-MAD ran with D3 dispersion. A covered cell keeps its whole layer, and no barrier to getting through that is counted. Against 15 barriers of small molecules on Ru, Rh, Ir and NiAl, derived from measurements (three are those of functionals that match molecular beams, one of them RPBE), the mean absolute error was 0.41 eV (46% of the mean size) in rev-vdW-DF2, 0.50 (55%) in r²SCAN+rVV10, 0.35 (39%) in optB88-vdW and 0.16 (18%) in RPBE. On average rev-vdW-DF2 put the 7 from the gas 0.56 eV (77%) too low, the 5 splittings on the surface 0.29 eV (31%) too low and the 3 recombinations 0.28 eV (22%) too high. In rev-vdW-DF2, 29 differences between them of over 0.2 eV (0.87 on average) were 58% off, and 86% had the right sign. So rev-vdW-DF2 missed our pass mark (0.2 eV and 25%, with differences under 50% off and 85% right in sign). RPBE met it. Trends between faces are barely tested. No measured case had a halogen, a precursor or a large ligand, or was on Mo or a silicide. That check is of clean faces. Among spectators only two values were checked, water's binding among O on Ru and CO's barrier to burning among O on Rh (with 0.44 of a layer, against the measured 0.5), and the mean absolute error was 0.18 eV (20% of the mean size) in rev-vdW-DF2, 0.33 (37%) in r²SCAN+rVV10, 0.18 (21%) in optB88-vdW and 0.27 (30%) in RPBE. These are too few for a pass."], "members": [{"member": "none", "rev-vdW-DF2": -1.21, "r²SCAN+rVV10": -1.3, "optB88-vdW": -1.2, "RPBE": -0.39}, {"member": "Si*, 12 in the cell, or 7.9 a nm²", "note": "Its own record lists doubts.", "rev-vdW-DF2": -0.42, "r²SCAN+rVV10": -0.67, "optB88-vdW": -0.36, "RPBE": 0.43}], "agreement": {"margin": 0.05, "all methods but RPBE": {"on_each_member's_sign": {"agree": 2, "disagree": 0}, "on_each_pair's_order": {"agree": 1, "disagree": 0}}, "all methods": {"on_each_member's_sign": {"agree": 1, "disagree": 1}, "on_each_pair's_order": {"agree": 1, "disagree": 0}}, "r²SCAN+rVV10 against rev-vdW-DF2": {"on_each_member's_sign": {"agree": 2, "disagree": 0}, "on_each_pair's_order": {"agree": 1, "disagree": 0}, "mean_difference": -0.17, "mean_absolute_difference_as_percent_of_the_mean_size": 20.9, "mean_absolute_difference_in_changes_between_members_as_percent_of_their_mean_size": 20.3}, "optB88-vdW against rev-vdW-DF2": {"on_each_member's_sign": {"agree": 2, "disagree": 0}, "on_each_pair's_order": {"agree": 1, "disagree": 0}, "mean_difference": 0.035, "mean_absolute_difference_as_percent_of_the_mean_size": 4.3, "mean_absolute_difference_in_changes_between_members_as_percent_of_their_mean_size": 6.3}, "RPBE against rev-vdW-DF2": {"on_each_member's_sign": {"agree": 1, "disagree": 1}, "on_each_pair's_order": {"agree": 1, "disagree": 0}, "mean_difference": 0.835, "mean_absolute_difference_as_percent_of_the_mean_size": 102.5, "mean_absolute_difference_in_changes_between_members_as_percent_of_their_mean_size": 3.8}}}]}